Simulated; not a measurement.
{"material": "amorphous Sc₀.₉Al₀.₁O₁.₂₉N₀.₁₄ on 4H-SiC", "family": "amorphous insulators on GaN and silicon carbide", "design": {"channel": "4H-SiC", "host": "Sc", "guest": "Al", "share": 0.1, "nitrogen": 0.1}, "what": "one periodic stack of amorphous Sc₀.₉Al₀.₁O₁.₂₉N₀.₁₄ and 4H-SiC(0001), with two interfaces", "formula": "Al4Sc37C120H24N7O63Si120", "method": "Quenched from the melt with the learned potential PET-MAD, and partly relaxed in r²SCAN with the channel's inner planes held. The barriers use this stack's line-up, HSE06 edges for the channel, and dielectric-dependent PBE0 edges for the vibrating glass. The channel is two mirrored halves, whose backs are capped with hydrogen and face each other across a gap.", "check_against_measurements": {"summary": "Barriers for holes were compared with 18 photoemission values from three groups, mostly of simple oxides on GaN. A change of insulator within one group's values was 0.63 eV off, against 1.03 eV for predicting no change, but among the metal oxides alone it was hardly better than predicting no change. Barriers for electrons failed the same check (1.6 eV off, no better than no change), and oxynitrides, the interface's own dipole and the other properties are unchecked.", "properties": {"barrier for holes": {"bar": "missed, with an error in a change of 0.63 eV, where 0.5 was allowed and predicting no change gives 1.03", "least_change_taken_as_resolved": "0.65 eV"}}, "failed": {"barrier for electrons": "an error in a change of 1.63 eV, against a bar of 0.50 and 1.60 for predicting no change"}}, "known_limit": "Against 12 measured cases on GaN and SiC, ten of this method's conduction edges were within about 0.8 eV, as often high as low. MgO's was about 3 eV too low, and that of an oxide of Al and Ti 1.5 eV too high. So a change in the barrier for electrons between insulators was no better than predicting none.", "caveats": ["By our own rule, a cell is partly crystallised if its cations' strongest Bragg peak is over half a perfect crystal's. Glassy ones have 0.15 to 0.4 of it, and some lie between.", "The hybrid's gaps of these glasses can miss those of real films by about 2 eV either way. Silica's is 9.9 eV against a measured 8.9 (Afanas'ev and Stesmans, 2000), and MgO's barriers on GaN are 2.3 eV for holes and 0.1 for electrons, against a measured 1.2 and 2.8 (Supardan and colleagues, 2019)."], "quench_ps": 13.8, "partly_crystallised": false, "strongest_bragg_peak_of_the_cations": 0.294, "barriers_ev": {"electrons": 0.523, "holes": 1.343}, "r2scan_gap_at_one_k_point_ev": 2.856, "largest_force_left_ev_angstrom": 0.095, "structure_from_learned_potential": {"lattice_angstrom": [[9.228, 5.328, 0.0], [-9.228, 5.328, 0.0], [0.0, 0.0, 43.53]], "sites_fractional": [["Si", 0.9974, 0.5001, 0.629], ["Si", 0.1615, 0.8318, 0.6289], ["Si", 0.9954, 0.9965, 0.6306], ["Si", 0.1678, 0.3361, 0.6313], ["Si", 0.3285, 0.6676, 0.6291], ["Si", 0.3321, 0.1709, 0.6303], ["Si", 0.5018, 0.5026, 0.6287], ["Si", 0.6639, 0.834, 0.6299], ["Si", 0.4959, 0.9994, 0.6301], ["Si", 0.6629, 0.3308, 0.6291], ["Si", 0.8328, 0.6682, 0.6292], ["Si", 0.8292, 0.1643, 0.6298], ["C", 0.1627, 0.6666, 0.6145], ["C", 0.3299, 0.0004, 0.6159], ["C", 0.163, 0.1667, 0.6165], ["C", 0.3322, 0.5014, 0.6154], ["C", 0.4971, 0.8336, 0.6154], ["C", 0.4986, 0.3335, 0.6146], ["C", 0.6676, 0.6698, 0.615], ["C", 0.8314, 0.9999, 0.6155], ["C", 0.6635, 0.1644, 0.6153], ["C", 0.8303, 0.4993, 0.6152], ["C", 0.9982, 0.8338, 0.6146], ["C", 0.9981, 0.3322, 0.6161], ["Si", 0.166, 0.6667, 0.5714], ["Si", 0.3328, 0.0002, 0.5721], ["Si", 0.1659, 0.1667, 0.5725], ["Si", 0.3328, 0.5, 0.572], ["Si", 0.4996, 0.8335, 0.5719], ["Si", 0.4997, 0.3332, 0.5716], ["Si", 0.667, 0.6675, 0.5717], ["Si", 0.8331, 0.0, 0.572], ["Si", 0.666, 0.166, 0.5718], ["Si", 0.8327, 0.4999, 0.5717], ["Si", 0.9997, 0.8336, 0.5715], ["Si", 0.9998, 0.3329, 0.5722], ["C", 0.1667, 0.5, 0.5574], ["C", 0.3333, 0.8333, 0.5574], ["C", 0.1667, 1.0, 0.5574], ["C", 0.3333, 0.3333, 0.5574], ["C", 0.5, 0.6667, 0.5574], ["C", 0.5, 0.1667, 0.5574], ["C", 0.6667, 0.5, 0.5574], ["C", 0.8333, 0.8333, 0.5574], ["C", 0.6667, 1.0, 0.5574], ["C", 0.8333, 0.3333, 0.5574], ["C", 0.0, 0.6667, 0.5574], ["C", 0.0, 0.1667, 0.5574], ["Si", 0.1667, 0.5, 0.5139], ["Si", 0.3333, 0.8333, 0.5139], ["Si", 0.1667, 1.0, 0.5139], ["Si", 0.3333, 0.3333, 0.5139], ["Si", 0.5, 0.6667, 0.5139], ["Si", 0.5, 0.1667, 0.5139], ["Si", 0.6667, 0.5, 0.5139], ["Si", 0.8333, 0.8333, 0.5139], ["Si", 0.6667, 1.0, 0.5139], ["Si", 0.8333, 0.3333, 0.5139], ["Si", 0.0, 0.6667, 0.5139], ["Si", 0.0, 0.1667, 0.5139], ["C", 0.1667, 0.6667, 0.4994], ["C", 0.3333, 0.0, 0.4994], ["C", 0.1667, 0.1667, 0.4994], ["C", 0.3333, 0.5, 0.4994], ["C", 0.5, 0.8333, 0.4994], ["C", 0.5, 0.3333, 0.4994], ["C", 0.6667, 0.6667, 0.4994], ["C", 0.8333, 0.0, 0.4994], ["C", 0.6667, 0.1667, 0.4994], ["C", 0.8333, 0.5, 0.4994], ["C", 0.0, 0.8333, 0.4994], ["C", 0.0, 0.3333, 0.4994], ["Si", 0.1667, 0.6667, 0.456], ["Si", 0.3333, 0.0, 0.456], ["Si", 0.1667, 0.1667, 0.456], ["Si", 0.3333, 0.5, 0.456], ["Si", 0.5, 0.8333, 0.456], ["Si", 0.5, 0.3333, 0.456], ["Si", 0.6667, 0.6667, 0.456], ["Si", 0.8333, 0.0, 0.456], ["Si", 0.6667, 0.1667, 0.456], ["Si", 0.8333, 0.5, 0.456], ["Si", 0.0, 0.8333, 0.456], ["Si", 0.0, 0.3333, 0.456], ["C", 1.0, 0.5, 0.4417], ["C", 0.1667, 0.8333, 0.4417], ["C", 0.0, 0.0, 0.4417], ["C", 0.1667, 0.3333, 0.4417], ["C", 0.3333, 0.6667, 0.4417], ["C", 0.3333, 0.1667, 0.4417], ["C", 0.5, 0.5, 0.4417], ["C", 0.6667, 0.8333, 0.4417], ["C", 0.5, 1.0, 0.4417], ["C", 0.6667, 0.3333, 0.4417], ["C", 0.8333, 0.6667, 0.4417], ["C", 0.8333, 0.1667, 0.4417], ["Si", 1.0, 0.5, 0.3982], ["Si", 0.1667, 0.8333, 0.3982], ["Si", 0.0, 0.0, 0.3982], ["Si", 0.1667, 0.3333, 0.3982], ["Si", 0.3333, 0.6667, 0.3982], ["Si", 0.3333, 0.1667, 0.3982], ["Si", 0.5, 0.5, 0.3982], ["Si", 0.6667, 0.8333, 0.3982], ["Si", 0.5, 1.0, 0.3982], ["Si", 0.6667, 0.3333, 0.3982], ["Si", 0.8333, 0.6667, 0.3982], ["Si", 0.8333, 0.1667, 0.3982], ["C", 0.1667, 0.6667, 0.3837], ["C", 0.3333, 0.0, 0.3837], ["C", 0.1667, 0.1667, 0.3837], ["C", 0.3333, 0.5, 0.3837], ["C", 0.5, 0.8333, 0.3837], ["C", 0.5, 0.3333, 0.3837], ["C", 0.6667, 0.6667, 0.3837], ["C", 0.8333, 0.0, 0.3837], ["C", 0.6667, 0.1667, 0.3837], ["C", 0.8333, 0.5, 0.3837], ["C", 0.0, 0.8333, 0.3837], ["C", 0.0, 0.3333, 0.3837], ["H", 0.1667, 0.6667, 0.3591], ["H", 0.3333, 0.0, 0.3591], ["H", 0.1667, 0.1667, 0.3591], ["H", 0.3333, 0.5, 0.3591], ["H", 0.5, 0.8333, 0.3591], ["H", 0.5, 0.3333, 0.3591], ["H", 0.6667, 0.6667, 0.3591], ["H", 0.8333, 0.0, 0.3591], ["H", 0.6667, 0.1667, 0.3591], ["H", 0.8333, 0.5, 0.3591], ["H", 0.0, 0.8333, 0.3591], ["H", 0.0, 0.3333, 0.3591], ["Si", 0.9979, 0.5074, 0.0001], ["Si", 0.1693, 0.8386, 0.0001], ["Si", 0.0054, 0.0028, 0.9992], ["Si", 0.1658, 0.3387, 0.9992], ["Si", 0.3363, 0.6697, 0.9996], ["Si", 0.3337, 0.1736, 0.9976], ["Si", 0.4997, 0.5017, 0.9997], ["Si", 0.6689, 0.8355, 0.9982], ["Si", 0.5027, 0.0039, 0.9989], ["Si", 0.6676, 0.3376, 0.0], ["Si", 0.8324, 0.6692, 0.002], ["Si", 0.8339, 0.1698, 0.9985], ["C", 0.169, 0.6709, 0.0136], ["C", 0.3364, 0.006, 0.0134], ["C", 0.1675, 0.1717, 0.0134], ["C", 0.3329, 0.5022, 0.0141], ["C", 0.5026, 0.8374, 0.0136], ["C", 0.5002, 0.3355, 0.0139], ["C", 0.6655, 0.6694, 0.0147], ["C", 0.8366, 0.0035, 0.0127], ["C", 0.6682, 0.1695, 0.0135], ["C", 0.8319, 0.5025, 0.0153], ["C", 0.002, 0.8362, 0.0147], ["C", 0.9987, 0.3376, 0.0134], ["Si", 0.1673, 0.6675, 0.0576], ["Si", 0.3343, 0.0014, 0.0573], ["Si", 0.1669, 0.1676, 0.0573], ["Si", 0.3332, 0.5003, 0.0577], ["Si", 0.5005, 0.8341, 0.0574], ["Si", 0.4998, 0.3334, 0.0575], ["Si", 0.666, 0.6671, 0.0579], ["Si", 0.834, 0.0007, 0.0571], ["Si", 0.6668, 0.1669, 0.0575], ["Si", 0.8328, 0.5, 0.0583], ["Si", 0.0006, 0.8342, 0.0581], ["Si", 0.9996, 0.3337, 0.0574], ["C", 0.1667, 0.5, 0.0722], ["C", 0.3333, 0.8333, 0.0722], ["C", 0.1667, 1.0, 0.0722], ["C", 0.3333, 0.3333, 0.0722], ["C", 0.5, 0.6667, 0.0722], ["C", 0.5, 0.1667, 0.0722], ["C", 0.6667, 0.5, 0.0722], ["C", 0.8333, 0.8333, 0.0722], ["C", 0.6667, 1.0, 0.0722], ["C", 0.8333, 0.3333, 0.0722], ["C", 0.0, 0.6667, 0.0722], ["C", 0.0, 0.1667, 0.0722], ["Si", 0.1667, 0.5, 0.1157], ["Si", 0.3333, 0.8333, 0.1157], ["Si", 0.1667, 1.0, 0.1157], ["Si", 0.3333, 0.3333, 0.1157], ["Si", 0.5, 0.6667, 0.1157], ["Si", 0.5, 0.1667, 0.1157], ["Si", 0.6667, 0.5, 0.1157], ["Si", 0.8333, 0.8333, 0.1157], ["Si", 0.6667, 1.0, 0.1157], ["Si", 0.8333, 0.3333, 0.1157], ["Si", 0.0, 0.6667, 0.1157], ["Si", 0.0, 0.1667, 0.1157], ["C", 0.1667, 0.6667, 0.1302], ["C", 0.3333, 0.0, 0.1302], ["C", 0.1667, 0.1667, 0.1302], ["C", 0.3333, 0.5, 0.1302], ["C", 0.5, 0.8333, 0.1302], ["C", 0.5, 0.3333, 0.1302], ["C", 0.6667, 0.6667, 0.1302], ["C", 0.8333, 0.0, 0.1302], ["C", 0.6667, 0.1667, 0.1302], ["C", 0.8333, 0.5, 0.1302], ["C", 0.0, 0.8333, 0.1302], ["C", 0.0, 0.3333, 0.1302], ["Si", 0.1667, 0.6667, 0.1735], ["Si", 0.3333, 0.0, 0.1735], ["Si", 0.1667, 0.1667, 0.1735], ["Si", 0.3333, 0.5, 0.1735], ["Si", 0.5, 0.8333, 0.1735], ["Si", 0.5, 0.3333, 0.1735], ["Si", 0.6667, 0.6667, 0.1735], ["Si", 0.8333, 0.0, 0.1735], ["Si", 0.6667, 0.1667, 0.1735], ["Si", 0.8333, 0.5, 0.1735], ["Si", 0.0, 0.8333, 0.1735], ["Si", 0.0, 0.3333, 0.1735], ["C", 1.0, 0.5, 0.1879], ["C", 0.1667, 0.8333, 0.1879], ["C", 0.0, 0.0, 0.1879], ["C", 0.1667, 0.3333, 0.1879], ["C", 0.3333, 0.6667, 0.1879], ["C", 0.3333, 0.1667, 0.1879], ["C", 0.5, 0.5, 0.1879], ["C", 0.6667, 0.8333, 0.1879], ["C", 0.5, 1.0, 0.1879], ["C", 0.6667, 0.3333, 0.1879], ["C", 0.8333, 0.6667, 0.1879], ["C", 0.8333, 0.1667, 0.1879], ["Si", 1.0, 0.5, 0.2314], ["Si", 0.1667, 0.8333, 0.2314], ["Si", 0.0, 0.0, 0.2314], ["Si", 0.1667, 0.3333, 0.2314], ["Si", 0.3333, 0.6667, 0.2314], ["Si", 0.3333, 0.1667, 0.2314], ["Si", 0.5, 0.5, 0.2314], ["Si", 0.6667, 0.8333, 0.2314], ["Si", 0.5, 1.0, 0.2314], ["Si", 0.6667, 0.3333, 0.2314], ["Si", 0.8333, 0.6667, 0.2314], ["Si", 0.8333, 0.1667, 0.2314], ["C", 0.1667, 0.6667, 0.2459], ["C", 0.3333, 0.0, 0.2459], ["C", 0.1667, 0.1667, 0.2459], ["C", 0.3333, 0.5, 0.2459], ["C", 0.5, 0.8333, 0.2459], ["C", 0.5, 0.3333, 0.2459], ["C", 0.6667, 0.6667, 0.2459], ["C", 0.8333, 0.0, 0.2459], ["C", 0.6667, 0.1667, 0.2459], ["C", 0.8333, 0.5, 0.2459], ["C", 0.0, 0.8333, 0.2459], ["C", 0.0, 0.3333, 0.2459], ["H", 0.1667, 0.6667, 0.2704], ["H", 0.3333, 0.0, 0.2704], ["H", 0.1667, 0.1667, 0.2704], ["H", 0.3333, 0.5, 0.2704], ["H", 0.5, 0.8333, 0.2704], ["H", 0.5, 0.3333, 0.2704], ["H", 0.6667, 0.6667, 0.2704], ["H", 0.8333, 0.0, 0.2704], ["H", 0.6667, 0.1667, 0.2704], ["H", 0.8333, 0.5, 0.2704], ["H", 0.0, 0.8333, 0.2704], ["H", 0.0, 0.3333, 0.2704], ["Sc", 0.9546, 0.9511, 0.8098], ["Sc", 0.1409, 0.789, 0.8093], ["O", 0.8043, 0.5307, 0.7762], ["O", 0.9146, 0.3205, 0.8465], ["N", 0.675, 0.8355, 0.9586], ["O", 0.3849, 0.4926, 0.9], ["O", 0.9484, 0.3199, 0.7806], ["O", 0.3178, 0.6786, 0.6665], ["Sc", 0.148, 0.6649, 0.6971], ["O", 0.3256, 0.8018, 0.7226], ["N", 0.0468, 0.8747, 0.8419], ["Sc", 0.5638, 0.4869, 0.8798], ["O", 0.9571, 0.6493, 0.7182], ["Sc", 0.8245, 0.9864, 0.7], ["N", 0.7871, 0.5511, 0.8584], ["N", 0.8233, 0.0264, 0.8292], ["Sc", 0.6826, 0.9934, 0.9316], ["O", 0.4684, 0.7767, 0.7753], ["O", 0.6591, 0.2824, 0.8274], ["O", 0.0255, 0.8469, 0.7769], ["N", 0.3256, 0.1747, 0.9578], ["Sc", 0.2315, 0.2947, 0.923], ["Sc", 0.0956, 0.463, 0.8164], ["Sc", 0.7923, 0.1904, 0.811], ["O", 0.0209, 0.9919, 0.961], ["O", 0.5825, 0.444, 0.7226], ["O", 0.512, 0.0101, 0.96], ["Sc", 0.2276, 0.0148, 0.8707], ["O", 0.1495, 0.8269, 0.6674], ["O", 0.6594, 0.8416, 0.6675], ["Al", 0.1814, 0.0005, 0.9385], ["O", 0.8298, 0.6682, 0.9645], ["O", 0.9712, 0.17, 0.7214], ["O", 0.4929, 0.5006, 0.9624], ["O", 0.1367, 0.9481, 0.7167], ["O", 0.2286, 0.4307, 0.8428], ["O", 0.3104, 0.9647, 0.7856], ["O", 0.9759, 0.9696, 0.6681], ["Sc", 0.987, 0.3582, 0.9372], ["Sc", 0.6818, 0.4796, 0.815], ["Sc", 0.3217, 0.0206, 0.6939], ["O", 0.5966, 0.0425, 0.7952], ["N", 0.9853, 0.7702, 0.9065], ["Sc", 0.3798, 0.4145, 0.6996], ["O", 0.003, 0.5019, 0.6667], ["Al", 0.5172, 0.9359, 0.8725], ["O", 0.4153, 0.5966, 0.7198], ["O", 0.6652, 0.3235, 0.6667], ["O", 0.4002, 0.9844, 0.8532], ["O", 0.2015, 0.6419, 0.902], ["Sc", 0.6469, 0.1604, 0.7003], ["Sc", 0.1031, 0.2696, 0.7574], ["O", 0.5125, 0.5063, 0.6654], ["Sc", 0.9428, 0.4832, 0.754], ["Sc", 0.3303, 0.3492, 0.8163], ["O", 0.8913, 0.4381, 0.906], ["Sc", 0.5065, 0.6515, 0.9352], ["O", 0.6825, 0.6472, 0.9096], ["O", 0.1546, 0.3455, 0.9612], ["O", 0.2926, 0.2605, 0.7363], ["O", 0.1093, 0.1291, 0.7856], ["Sc", 0.8326, 0.7193, 0.7582], ["O", 0.84, 0.8245, 0.7189], ["O", 0.325, 0.9898, 0.9133], ["Al", 0.9785, 0.8234, 0.6938], ["O", 0.5183, 0.4977, 0.8347], ["Sc", 0.6165, 0.8512, 0.8099], ["O", 0.8451, 0.6725, 0.6669], ["Sc", 0.3036, 0.8022, 0.9326], ["O", 0.4913, 0.8387, 0.9084], ["O", 0.1497, 0.6442, 0.8419], ["O", 0.3473, 0.6754, 0.9616], ["Sc", 0.4546, 0.124, 0.8167], ["O", 0.4763, 0.3052, 0.7867], ["Sc", 0.4859, 0.7826, 0.6972], ["O", 0.4895, 0.0027, 0.6682], ["O", 0.4964, 0.7867, 0.8491], ["O", 0.9844, 0.5138, 0.9627], ["O", 0.1135, 0.4874, 0.7255], ["O", 0.6816, 0.1031, 0.885], ["Sc", 0.1962, 0.0315, 0.7581], ["O", 0.7518, 0.7762, 0.7936], ["Sc", 0.7557, 0.4926, 0.6967], ["Sc", 0.8546, 0.8337, 0.9355], ["O", 0.8145, 0.3471, 0.7176], ["O", 0.0487, 0.2774, 0.9031], ["O", 0.8316, 0.1724, 0.9596], ["O", 0.5894, 0.3338, 0.9016], ["O", 0.1659, 0.1006, 0.905], ["Sc", 0.4931, 0.1778, 0.9358], ["O", 0.175, 0.3472, 0.6692], ["O", 0.2474, 0.4416, 0.7828], ["O", 0.8246, 0.16, 0.6683], ["O", 0.1775, 0.8507, 0.9621], ["N", 0.4714, 0.1278, 0.7293], ["Sc", 0.4764, 0.9578, 0.7566], ["O", 0.6682, 0.3406, 0.9617], ["O", 0.1217, 0.6197, 0.781], ["O", 0.3204, 0.1809, 0.8401], ["O", 0.6374, 0.9779, 0.72], ["Al", 0.4756, 0.2922, 0.7461], ["Sc", 0.2996, 0.6167, 0.7559], ["Sc", 0.8923, 0.1293, 0.8729], ["O", 0.3355, 0.1794, 0.6676], ["Sc", 0.7469, 0.3345, 0.8709], ["O", 0.8225, 0.952, 0.9012], ["Sc", 0.0255, 0.6287, 0.881], ["Sc", 0.8631, 0.7734, 0.872], ["Sc", 0.7871, 0.5177, 0.9326], ["Sc", 0.9954, 0.3302, 0.6936], ["Sc", 0.3155, 0.6051, 0.8693]]}, "structure_after_r2scan": {"lattice_angstrom": [[9.228, 5.328, 0.0], [-9.228, 5.328, 0.0], [0.0, 0.0, 43.53]], "sites_fractional": [["Si", 0.9972, 0.4973, 0.6294], ["Si", 0.1613, 0.829, 0.629], ["Si", 0.996, 0.9934, 0.6308], ["Si", 0.1682, 0.3335, 0.6312], ["Si", 0.3289, 0.665, 0.6293], ["Si", 0.3327, 0.17, 0.6303], ["Si", 0.5021, 0.5009, 0.6289], ["Si", 0.6641, 0.831, 0.6299], ["Si", 0.4959, 0.9972, 0.6301], ["Si", 0.6632, 0.328, 0.6292], ["Si", 0.8327, 0.6653, 0.6294], ["Si", 0.8291, 0.1612, 0.6299], ["C", 0.163, 0.6642, 0.6148], ["C", 0.3298, 0.9989, 0.6163], ["C", 0.1632, 0.1642, 0.6166], ["C", 0.3324, 0.4995, 0.6155], ["C", 0.4973, 0.8316, 0.6156], ["C", 0.4992, 0.3321, 0.6148], ["C", 0.6678, 0.6675, 0.615], ["C", 0.8319, 0.9974, 0.6157], ["C", 0.6638, 0.1621, 0.6153], ["C", 0.8305, 0.4969, 0.6155], ["C", 0.9982, 0.8311, 0.6148], ["C", 0.9982, 0.33, 0.6164], ["Si", 0.1658, 0.6662, 0.5716], ["Si", 0.3326, 0.9999, 0.5722], ["Si", 0.1658, 0.1662, 0.5725], ["Si", 0.3329, 0.4997, 0.572], ["Si", 0.4996, 0.8331, 0.572], ["Si", 0.4998, 0.3329, 0.5717], ["Si", 0.6671, 0.6671, 0.5718], ["Si", 0.8333, 0.9995, 0.5721], ["Si", 0.6661, 0.1655, 0.5718], ["Si", 0.8327, 0.4995, 0.5719], ["Si", 0.9996, 0.8331, 0.5716], ["Si", 0.9998, 0.3325, 0.5723], ["C", 0.1667, 0.5, 0.5574], ["C", 0.3333, 0.8333, 0.5574], ["C", 0.1667, 1.0, 0.5574], ["C", 0.3333, 0.3333, 0.5574], ["C", 0.5, 0.6667, 0.5574], ["C", 0.5, 0.1667, 0.5574], ["C", 0.6667, 0.5, 0.5574], ["C", 0.8333, 0.8333, 0.5574], ["C", 0.6667, 1.0, 0.5574], ["C", 0.8333, 0.3333, 0.5574], ["C", 0.0, 0.6667, 0.5574], ["C", 0.0, 0.1667, 0.5574], ["Si", 0.1667, 0.5, 0.5139], ["Si", 0.3333, 0.8333, 0.5139], ["Si", 0.1667, 1.0, 0.5139], ["Si", 0.3333, 0.3333, 0.5139], ["Si", 0.5, 0.6667, 0.5139], ["Si", 0.5, 0.1667, 0.5139], ["Si", 0.6667, 0.5, 0.5139], ["Si", 0.8333, 0.8333, 0.5139], ["Si", 0.6667, 1.0, 0.5139], ["Si", 0.8333, 0.3333, 0.5139], ["Si", 0.0, 0.6667, 0.5139], ["Si", 0.0, 0.1667, 0.5139], ["C", 0.1667, 0.6667, 0.4994], ["C", 0.3333, 0.0, 0.4994], ["C", 0.1667, 0.1667, 0.4994], ["C", 0.3333, 0.5, 0.4994], ["C", 0.5, 0.8333, 0.4994], ["C", 0.5, 0.3333, 0.4994], ["C", 0.6667, 0.6667, 0.4994], ["C", 0.8333, 0.0, 0.4994], ["C", 0.6667, 0.1667, 0.4994], ["C", 0.8333, 0.5, 0.4994], ["C", 0.0, 0.8333, 0.4994], ["C", 0.0, 0.3333, 0.4994], ["Si", 0.1667, 0.6667, 0.456], ["Si", 0.3333, 0.0, 0.456], ["Si", 0.1667, 0.1667, 0.456], ["Si", 0.3333, 0.5, 0.456], ["Si", 0.5, 0.8333, 0.456], ["Si", 0.5, 0.3333, 0.456], ["Si", 0.6667, 0.6667, 0.456], ["Si", 0.8333, 0.0, 0.456], ["Si", 0.6667, 0.1667, 0.456], ["Si", 0.8333, 0.5, 0.456], ["Si", 0.0, 0.8333, 0.456], ["Si", 0.0, 0.3333, 0.456], ["C", 1.0, 0.5, 0.4417], ["C", 0.1667, 0.8333, 0.4417], ["C", 0.0, 0.0, 0.4417], ["C", 0.1667, 0.3333, 0.4417], ["C", 0.3333, 0.6667, 0.4417], ["C", 0.3333, 0.1667, 0.4417], ["C", 0.5, 0.5, 0.4417], ["C", 0.6667, 0.8333, 0.4417], ["C", 0.5, 1.0, 0.4417], ["C", 0.6667, 0.3333, 0.4417], ["C", 0.8333, 0.6667, 0.4417], ["C", 0.8333, 0.1667, 0.4417], ["Si", 1.0, 0.5, 0.3982], ["Si", 0.1667, 0.8333, 0.3982], ["Si", 0.0, 0.0, 0.3982], ["Si", 0.1667, 0.3333, 0.3982], ["Si", 0.3333, 0.6667, 0.3982], ["Si", 0.3333, 0.1667, 0.3982], ["Si", 0.5, 0.5, 0.3982], ["Si", 0.6667, 0.8333, 0.3982], ["Si", 0.5, 1.0, 0.3982], ["Si", 0.6667, 0.3333, 0.3982], ["Si", 0.8333, 0.6667, 0.3982], ["Si", 0.8333, 0.1667, 0.3982], ["C", 0.1667, 0.6667, 0.3837], ["C", 0.3333, 0.0, 0.3837], ["C", 0.1667, 0.1667, 0.3837], ["C", 0.3333, 0.5, 0.3837], ["C", 0.5, 0.8333, 0.3837], ["C", 0.5, 0.3333, 0.3837], ["C", 0.6667, 0.6667, 0.3837], ["C", 0.8333, 0.0, 0.3837], ["C", 0.6667, 0.1667, 0.3837], ["C", 0.8333, 0.5, 0.3837], ["C", 0.0, 0.8333, 0.3837], ["C", 0.0, 0.3333, 0.3837], ["H", 0.1667, 0.6667, 0.3591], ["H", 0.3333, 0.0, 0.3591], ["H", 0.1667, 0.1667, 0.3591], ["H", 0.3333, 0.5, 0.3591], ["H", 0.5, 0.8333, 0.3591], ["H", 0.5, 0.3333, 0.3591], ["H", 0.6667, 0.6667, 0.3591], ["H", 0.8333, 0.0, 0.3591], ["H", 0.6667, 0.1667, 0.3591], ["H", 0.8333, 0.5, 0.3591], ["H", 0.0, 0.8333, 0.3591], ["H", 0.0, 0.3333, 0.3591], ["Si", 0.9983, 0.5047, 0.0001], ["Si", 0.1699, 0.8357, 0.0004], ["Si", 0.0063, 0.0001, 0.9994], ["Si", 0.1674, 0.3365, 0.9995], ["Si", 0.3374, 0.6675, 0.9998], ["Si", 0.3353, 0.1717, 0.9979], ["Si", 0.5004, 0.4999, 0.0002], ["Si", 0.6698, 0.8329, 0.9986], ["Si", 0.504, 0.0018, 0.9992], ["Si", 0.6683, 0.3359, 0.9998], ["Si", 0.8326, 0.6667, 0.0026], ["Si", 0.8348, 0.1678, 0.9988], ["C", 0.1693, 0.6683, 0.0137], ["C", 0.3371, 0.0037, 0.0135], ["C", 0.1683, 0.1695, 0.0135], ["C", 0.3336, 0.5004, 0.0144], ["C", 0.5033, 0.8355, 0.0137], ["C", 0.5014, 0.3341, 0.0141], ["C", 0.6661, 0.6673, 0.0151], ["C", 0.8377, 0.0017, 0.0128], ["C", 0.6692, 0.1682, 0.0136], ["C", 0.8329, 0.5004, 0.0154], ["C", 0.0027, 0.834, 0.015], ["C", 0.9999, 0.3358, 0.0134], ["Si", 0.1672, 0.6669, 0.0575], ["Si", 0.3344, 0.001, 0.0573], ["Si", 0.167, 0.1672, 0.0573], ["Si", 0.3332, 0.4999, 0.0577], ["Si", 0.5007, 0.8338, 0.0574], ["Si", 0.4999, 0.3331, 0.0575], ["Si", 0.666, 0.6667, 0.058], ["Si", 0.8342, 0.0003, 0.0571], ["Si", 0.667, 0.1668, 0.0574], ["Si", 0.8328, 0.4995, 0.0583], ["Si", 0.0007, 0.8337, 0.0581], ["Si", 0.9997, 0.3335, 0.0574], ["C", 0.1667, 0.5, 0.0722], ["C", 0.3333, 0.8333, 0.0722], ["C", 0.1667, 1.0, 0.0722], ["C", 0.3333, 0.3333, 0.0722], ["C", 0.5, 0.6667, 0.0722], ["C", 0.5, 0.1667, 0.0722], ["C", 0.6667, 0.5, 0.0722], ["C", 0.8333, 0.8333, 0.0722], ["C", 0.6667, 1.0, 0.0722], ["C", 0.8333, 0.3333, 0.0722], ["C", 0.0, 0.6667, 0.0722], ["C", 0.0, 0.1667, 0.0722], ["Si", 0.1667, 0.5, 0.1157], ["Si", 0.3333, 0.8333, 0.1157], ["Si", 0.1667, 1.0, 0.1157], ["Si", 0.3333, 0.3333, 0.1157], ["Si", 0.5, 0.6667, 0.1157], ["Si", 0.5, 0.1667, 0.1157], ["Si", 0.6667, 0.5, 0.1157], ["Si", 0.8333, 0.8333, 0.1157], ["Si", 0.6667, 1.0, 0.1157], ["Si", 0.8333, 0.3333, 0.1157], ["Si", 0.0, 0.6667, 0.1157], ["Si", 0.0, 0.1667, 0.1157], ["C", 0.1667, 0.6667, 0.1302], ["C", 0.3333, 0.0, 0.1302], ["C", 0.1667, 0.1667, 0.1302], ["C", 0.3333, 0.5, 0.1302], ["C", 0.5, 0.8333, 0.1302], ["C", 0.5, 0.3333, 0.1302], ["C", 0.6667, 0.6667, 0.1302], ["C", 0.8333, 0.0, 0.1302], ["C", 0.6667, 0.1667, 0.1302], ["C", 0.8333, 0.5, 0.1302], ["C", 0.0, 0.8333, 0.1302], ["C", 0.0, 0.3333, 0.1302], ["Si", 0.1667, 0.6667, 0.1735], ["Si", 0.3333, 0.0, 0.1735], ["Si", 0.1667, 0.1667, 0.1735], ["Si", 0.3333, 0.5, 0.1735], ["Si", 0.5, 0.8333, 0.1735], ["Si", 0.5, 0.3333, 0.1735], ["Si", 0.6667, 0.6667, 0.1735], ["Si", 0.8333, 0.0, 0.1735], ["Si", 0.6667, 0.1667, 0.1735], ["Si", 0.8333, 0.5, 0.1735], ["Si", 0.0, 0.8333, 0.1735], ["Si", 0.0, 0.3333, 0.1735], ["C", 1.0, 0.5, 0.1879], ["C", 0.1667, 0.8333, 0.1879], ["C", 0.0, 0.0, 0.1879], ["C", 0.1667, 0.3333, 0.1879], ["C", 0.3333, 0.6667, 0.1879], ["C", 0.3333, 0.1667, 0.1879], ["C", 0.5, 0.5, 0.1879], ["C", 0.6667, 0.8333, 0.1879], ["C", 0.5, 1.0, 0.1879], ["C", 0.6667, 0.3333, 0.1879], ["C", 0.8333, 0.6667, 0.1879], ["C", 0.8333, 0.1667, 0.1879], ["Si", 1.0, 0.5, 0.2314], ["Si", 0.1667, 0.8333, 0.2314], ["Si", 0.0, 0.0, 0.2314], ["Si", 0.1667, 0.3333, 0.2314], ["Si", 0.3333, 0.6667, 0.2314], ["Si", 0.3333, 0.1667, 0.2314], ["Si", 0.5, 0.5, 0.2314], ["Si", 0.6667, 0.8333, 0.2314], ["Si", 0.5, 1.0, 0.2314], ["Si", 0.6667, 0.3333, 0.2314], ["Si", 0.8333, 0.6667, 0.2314], ["Si", 0.8333, 0.1667, 0.2314], ["C", 0.1667, 0.6667, 0.2459], ["C", 0.3333, 0.0, 0.2459], ["C", 0.1667, 0.1667, 0.2459], ["C", 0.3333, 0.5, 0.2459], ["C", 0.5, 0.8333, 0.2459], ["C", 0.5, 0.3333, 0.2459], ["C", 0.6667, 0.6667, 0.2459], ["C", 0.8333, 0.0, 0.2459], ["C", 0.6667, 0.1667, 0.2459], ["C", 0.8333, 0.5, 0.2459], ["C", 0.0, 0.8333, 0.2459], ["C", 0.0, 0.3333, 0.2459], ["H", 0.1667, 0.6667, 0.2704], ["H", 0.3333, 0.0, 0.2704], ["H", 0.1667, 0.1667, 0.2704], ["H", 0.3333, 0.5, 0.2704], ["H", 0.5, 0.8333, 0.2704], ["H", 0.5, 0.3333, 0.2704], ["H", 0.6667, 0.6667, 0.2704], ["H", 0.8333, 0.0, 0.2704], ["H", 0.6667, 0.1667, 0.2704], ["H", 0.8333, 0.5, 0.2704], ["H", 0.0, 0.8333, 0.2704], ["H", 0.0, 0.3333, 0.2704], ["Sc", 0.9642, 0.9356, 0.8108], ["Sc", 0.1492, 0.7729, 0.8093], ["O", 0.8091, 0.5186, 0.7763], ["O", 0.9202, 0.3066, 0.8468], ["N", 0.6776, 0.8304, 0.959], ["O", 0.3865, 0.4811, 0.9002], ["O", 0.9519, 0.3031, 0.7808], ["O", 0.3182, 0.6735, 0.6669], ["Sc", 0.1496, 0.6582, 0.6975], ["O", 0.329, 0.7825, 0.724], ["N", 0.0536, 0.8536, 0.8435], ["Sc", 0.566, 0.4736, 0.8797], ["O", 0.958, 0.6405, 0.719], ["Sc", 0.826, 0.9778, 0.6996], ["N", 0.7877, 0.5346, 0.8583], ["N", 0.8327, 0.0115, 0.8305], ["Sc", 0.686, 0.9893, 0.9323], ["O", 0.4716, 0.7582, 0.7761], ["O", 0.6652, 0.2659, 0.8273], ["O", 0.0356, 0.8336, 0.7781], ["N", 0.3292, 0.1712, 0.9581], ["Sc", 0.2345, 0.2849, 0.9233], ["Sc", 0.1007, 0.4455, 0.8161], ["Sc", 0.7988, 0.1746, 0.8114], ["O", 0.0232, 0.9863, 0.9613], ["O", 0.5842, 0.4278, 0.7219], ["O", 0.5159, 0.0078, 0.9604], ["Sc", 0.2376, 0.0047, 0.871], ["O", 0.1497, 0.8226, 0.6678], ["O", 0.6605, 0.8352, 0.6676], ["Al", 0.1877, 0.9976, 0.9395], ["O", 0.8278, 0.6636, 0.9653], ["O", 0.9732, 0.1619, 0.7211], ["O", 0.4931, 0.4988, 0.9629], ["O", 0.1391, 0.9342, 0.7174], ["O", 0.2342, 0.4145, 0.8427], ["O", 0.318, 0.9477, 0.7863], ["O", 0.9794, 0.9656, 0.6684], ["Sc", 0.9931, 0.3528, 0.9371], ["Sc", 0.6845, 0.4621, 0.8147], ["Sc", 0.3217, 0.0171, 0.6929], ["O", 0.6038, 0.0245, 0.7955], ["N", 0.9723, 0.7357, 0.908], ["Sc", 0.3778, 0.3936, 0.698], ["O", 0.0005, 0.4964, 0.6674], ["Al", 0.5259, 0.9229, 0.8727], ["O", 0.4109, 0.574, 0.7197], ["O", 0.6651, 0.3168, 0.6668], ["O", 0.4081, 0.9711, 0.8541], ["O", 0.2026, 0.6285, 0.9022], ["Sc", 0.646, 0.1486, 0.6999], ["Sc", 0.1065, 0.2507, 0.7573], ["O", 0.5121, 0.5066, 0.6657], ["Sc", 0.9442, 0.4669, 0.7542], ["Sc", 0.3339, 0.3318, 0.8155], ["O", 0.894, 0.4236, 0.9056], ["Sc", 0.5089, 0.645, 0.9346], ["O", 0.6826, 0.6399, 0.9088], ["O", 0.1584, 0.3413, 0.9614], ["O", 0.2942, 0.2443, 0.7364], ["O", 0.1178, 0.1143, 0.7863], ["Sc", 0.8445, 0.71, 0.758], ["O", 0.8453, 0.8195, 0.7196], ["O", 0.3259, 0.9808, 0.9142], ["Al", 0.9806, 0.8172, 0.6935], ["O", 0.5214, 0.4804, 0.8344], ["Sc", 0.6229, 0.8353, 0.8098], ["O", 0.8465, 0.6677, 0.6673], ["Sc", 0.3025, 0.7918, 0.9323], ["O", 0.4932, 0.8302, 0.9092], ["O", 0.1583, 0.6277, 0.8418], ["O", 0.3484, 0.6712, 0.9619], ["Sc", 0.461, 0.1076, 0.8167], ["O", 0.4791, 0.2864, 0.7865], ["Sc", 0.486, 0.7612, 0.6974], ["O", 0.4882, 0.9994, 0.6682], ["O", 0.5056, 0.7731, 0.85], ["O", 0.9829, 0.5079, 0.9625], ["O", 0.113, 0.4797, 0.7252], ["O", 0.6873, 0.0914, 0.8854], ["Sc", 0.2062, 0.017, 0.7585], ["O", 0.7625, 0.7656, 0.7939], ["Sc", 0.7614, 0.4838, 0.6965], ["Sc", 0.8549, 0.8273, 0.936], ["O", 0.8148, 0.3349, 0.7177], ["O", 0.0534, 0.2678, 0.9038], ["O", 0.8339, 0.1692, 0.9599], ["O", 0.5833, 0.3135, 0.8997], ["O", 0.1664, 0.0871, 0.9052], ["Sc", 0.4987, 0.1737, 0.936], ["O", 0.1751, 0.3413, 0.6692], ["O", 0.2488, 0.4237, 0.7826], ["O", 0.824, 0.1532, 0.6685], ["O", 0.1785, 0.8454, 0.9624], ["N", 0.4685, 0.1104, 0.7298], ["Sc", 0.4822, 0.9403, 0.7563], ["O", 0.6689, 0.3379, 0.9617], ["O", 0.1239, 0.6023, 0.7814], ["O", 0.3264, 0.1658, 0.8401], ["O", 0.6369, 0.9641, 0.72], ["Al", 0.4782, 0.2788, 0.7457], ["Sc", 0.3015, 0.6007, 0.7556], ["Sc", 0.8994, 0.1196, 0.8736], ["O", 0.337, 0.181, 0.6681], ["Sc", 0.7471, 0.3183, 0.8711], ["O", 0.8271, 0.9461, 0.9027], ["Sc", 0.027, 0.6121, 0.8798], ["Sc", 0.8628, 0.7547, 0.8725], ["Sc", 0.8119, 0.5241, 0.9332], ["Sc", 0.9961, 0.3226, 0.6934], ["Sc", 0.3169, 0.5913, 0.8689]]}, "definitions": "The barrier for holes is the channel's valence edge less the insulator's, and that for electrons is the insulator's conduction edge less the channel's. By our own rule, the glass's valence edge passes over one filled level for every 20 anions, which in oxides usually puts it 0.2 to 0.7 eV under the highest, and with nitrogen can put it further. Its conduction edge passes over up to as many empty levels that are spread over fewer than ten atoms.", "run_times": ["r²SCAN and HSE06 on the channel's crystal (8 atoms): 8 s on 16 vCPUs (Intel Xeon).", "melt, quench and vibrations of the glass with PET-MAD, 6 runs (107 atoms): 1,516 to 3,002 s each on 4 vCPUs (AMD EPYC, Intel Xeon).", "r²SCAN relaxation of the glass in the DFT code, 6 runs (107 atoms): 101 to 577 s each on 16 vCPUs (AMD EPYC, Intel Xeon).", "levels of the glass in the DFT code, once with HSE06 and twice with dielectric-dependent PBE0, 6 runs (107 atoms): 241 to 368 s each on 16 vCPUs (AMD EPYC).", "melt and quench of the insulator on the channel with PET-MAD, 10 runs (279 atoms): 813 to 1,765 s each on 16 vCPUs (AMD EPYC, Intel Xeon).", "r²SCAN relaxation of the stack in the DFT code, 10 runs (375 atoms): 163 to 303 s each on 16 vCPUs (AMD EPYC, Intel Xeon)."]}